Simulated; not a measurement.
{"formula": "CaMgAuAl", "space_group": "C2/m", "property": "plasma frequency and Fermi velocity", "method": {"name": "r²SCAN", "program": "The DFT code and BoltzTraP2 26.3.1", "known_error": "In our tests on 28 metals, its plasma frequencies missed the measured ones by 13% in the median and were mostly too high, most of all in the magnets Fe and FeSn, at 1.7 and 2.6 times the measured."}, "notes": ["BoltzTraP2 interpolated the bands from 2527 irreducible k-points. The sums over the Fermi surface are at 300 K, without spin–orbit coupling. The plasma frequency is Drude's, unscreened. All electrons are taken to have one mean free path λ, which isn't calculated. Correlations that make electrons heavier are left out."], "values": {"plasma_frequency_eV": 4.08, "rms_fermi_velocity_1e5_m_per_s": 6.04, "resistivity_times_mean_free_path_1e-16_ohm_m2": 19.3, "lowest_plasma_frequency_eV": 3.43, "highest_plasma_frequency_eV": 4.54, "resistivity_times_mean_free_path_along_best_axis_1e-16_ohm_m2": 16.6, "resistivity_times_mean_free_path_along_worst_axis_1e-16_ohm_m2": 25.2}, "structure": {"cell": {"a": 10.405, "b": 4.431, "c": 7.636, "beta": 93.33}, "sites": [["Ca", "4i", 0.0639, 0, 0.2647], ["Mg", "4i", 0.3445, 0, 0.0589], ["Au", "4i", 0.2209, 0, 0.7254], ["Al", "4i", 0.3554, 0, 0.4444]], "relaxed_in": "r²SCAN", "starting_structure": "a calculated one from the Open Quantum Materials Database"}, "ground_state": {"method": "r²SCAN", "program": "dft", "energy_above_hull_meV_per_atom": 22, "magnetic_order": "none"}, "notes_on_the_results": {"notes": ["The plasma frequency is 4.54 eV along b, 4.21 along c and 3.43 normal to the bc plane, with a root mean square of 4.08. On their own k-mesh, these sums have 0.38 states per eV and atom at the Fermi level.", "The resistivity times λ is 16.6 × 10⁻¹⁶ Ω m² along b, 18.0 at 4° from c and 25.2 at 4° from the normal to the bc plane, with a harmonic mean of 19.3."]}, "run_times": {"this_property": ["r²SCAN single point with band energies, 8 runs (8 atoms, 288 k-points): from 6 s (bands at 320 k-points) to 24 s (bands at 845 k-points) on 16 vCPUs, summing to 1.9 min.", "BoltzTraP2, band interpolation and Boltzmann transport, 4 runs (8 atoms, 5 bands): from 8 s (124 irreducible k-points) to 45 s (2,527 irreducible k-points) on 4 vCPUs (AMD EPYC), summing to 73 s.", "Together these used 35 vCPU-minutes."]}}